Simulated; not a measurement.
{"formula": "Ca2NbMoO6", "space_group": "P2_1/c", "property": "altermagnetism and spin splitting", "method": {"name": "r²SCAN+U (U = 2.7 eV on Mo)", "program": "dft", "known_error": "Its classing of a given order agreed with a second analysis for all 137 antiferromagnets in our tests, and r²SCAN overstated the largest splitting by 40% in the one metal that we set against photoemission (Yang et al., arXiv:2405.12575)."}, "notes": ["These values belong to the calculated collinear order, which may well not be the real one, and another order would have others.", "The remaining notes are on the crystal's structure and ground state.", "A non-collinear magnetic order, of which none was calculated, may be lower.", "The gap in r²SCAN+U may be too narrow, but a U on Mo or W can also open a gap in a crystal that is really a metal.", "r²SCAN+U can choose the wrong magnetic order, or give one to a crystal that really has none."], "caution": "Some of these results are doubtful; see the notes after them.", "values": {"is_altermagnet": true, "largest_spin_moment_within_a_sphere_μB": 1.68, "wave_type": "d", "mean_splitting_in_the_top_1_eV_of_filled_states_eV": 0.021, "mean_splitting_in_the_bottom_1_eV_of_empty_states_eV": 0.027, "largest_splitting_in_those_filled_states_eV": 0.103, "is_clearly_below_other_sorts_of_order": false, "best_other_order_less_best_altermagnet_meV_per_magnetic_atom": 0.3}, "structure": {"cell": {"a": 5.483, "b": 5.678, "c": 9.6, "beta": 125.04}, "sites": [["Ca", "4e", 0.2392, 0.0534, 0.7522], ["Nb", "2a", 0, 0, 0], ["Mo", "2d", 0.5, 0, 0.5], ["O", "4e", 0.1351, 0.211, 0.4447], ["O", "4e", 0.2457, 0.6932, 0.4521], ["O", "4e", 0.3414, 0.0365, 0.2422]], "relaxed_in": "r²SCAN+U (U = 2.7 eV on Mo)", "starting_structure": "a guess, made by putting other elements into a known structure and scaling its cell"}, "ground_state": {"method": "r²SCAN+U", "program": "dft", "energy_above_hull_meV_per_atom": 0, "magnetic_order": "antiferromagnetic"}, "notes_on_the_results": {"notes": ["In the calculated order, spins are parallel out to 5.48 Å, and opposed in all of the Mo–Mo pairs at 5.57 Å and in none at 5.68 Å. The real crystal's pattern can be another.", "It is an altermagnet, of d-wave type. No translation or inversion takes one spin's atoms to the other's, but a twofold screw rotation does. So the two spins' bands are split, with a sign that changes across two surfaces through Γ. Of the orders that were searched, the best that isn't an altermagnet lies within 0.5 meV per Mo of it, which is too close to rank. That compares the best order of each sort on the structure and k-points of the search's rougher runs, and so leaves out what each gains by relaxing. An order that alternates from cell to cell is no altermagnet. For each of the 7 distinct ways to double the cell, the one that is most like this order was also run, with no atom moved from this order's own relaxed structure. The lowest of those, which alternates across the (011) planes, lies within 0.5 meV per Mo of it, which is too close to rank. The energy that is given for the best other order counts the lowest of the doubled cells too.", "The splittings leave out spin–orbit coupling, and are between each band and the same band of the other spin at its k-point. A mean splitting is over a mesh of 1,009 k-points that is skewed to keep off the planes where symmetry allows no splitting. The largest splitting found in the top 1 eV of the filled states is 0.10 eV, between −0.44 and −0.34 eV from the valence top, at a point near k = (0.35, 0.19, −0.83). Bands are paired in order of energy, which understates a splitting where they cross. Here k is in the reciprocal axes of the conventional cell.", "The remaining notes are on the crystal's structure and ground state.", "In rougher runs, whose k-points may differ, another magnetic order lies only 0.5 meV per Mo above the one that is given, and has a gap in r²SCAN+U that is about 0.3 eV wider."]}, "run_times": {"this_property": ["r²SCAN+U single point with band energies, 2 runs (20 atoms, 150 k-points, bands at 252 k-points, spin-polarised): 43 to 46 s each on 16 vCPUs (AMD EPYC).", "r²SCAN+U single point, 8 runs (spin-polarised): from 18 s (20 atoms, 96 k-points) to 38 s (40 atoms, 48 k-points) on 16 vCPUs (AMD EPYC), summing to 4.1 min.", "Together these used 90 vCPU-minutes."]}}